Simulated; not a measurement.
{"formula": "BaAgAs", "space_group": "P6_3/mmc", "property": "lattice thermal conductivity", "of": {"temperature_K": 300}, "method": {"name": "the phonons' Boltzmann equation with three-phonon, four-phonon and isotope scattering, and wave-like tunnelling between branches, on forces from r²SCAN+rVV10", "program": "The DFT code, phono3py 4.13 and FourPhonon 1.3, with our own scripts for the force constants", "known_error": "In our test of r²SCAN near 300 K on 44 crystals that are bonded in three dimensions, it lay typically 13% above single crystals' measured values and 50% above polycrystals', and one in ten was off by a factor of 2."}, "notes": ["The conductivity is a mean over directions, for the perfect lattice as it is at 0 K, whether or not that survives to this temperature.", "The force constants were fitted to the forces in 92 randomly displaced supercells, with Born charges found by perturbation theory with r²SCAN.", "The strongest bonds set the cubic forces' share, which says little of a loosely held atom.", "The carriers' medians are weighted by the heat that each mode carries, and that of the free path needn't be the product of the other two. These medians follow whichever modes still carry the heat, so more scattering can raise them.", "Branches are counted from the lowest at each wavevector.", "The phonons' mesh has 2,025 wavevectors, and a listed mode's share of the heat is that of all its equivalent wavevectors together. The modes nearest Γ also stand for the longer waves that the mesh misses, so their shares, and those of the lowest frequencies, depend on the mesh.", "Tunnelling between branches is in the conductivity, and is left out of the shares of the heat and of the medians.", "The grains' walls are taken to scatter every phonon. The values by axis within one grain have the bulk crystal's tunnelling.", "Wavevectors q are in the reciprocal axes of the conventional cell."], "caution": "Some of these results are doubtful; see the notes after them.", "values": {"conductivity_W_per_m_K": 3.4, "conductivity_by_axis_W_per_m_K": {"a": 3.6, "b": 3.6, "c": 2.9}, "isotopically_pure_conductivity_W_per_m_K": 3.4, "conductivity_in_100_nm_grains_W_per_m_K": 2.4, "conductivity_by_axis_within_one_100_nm_grain_W_per_m_K": {"a": 2.6, "b": 2.6, "c": 2.0}, "frequency_below_which_heat_is_carried_in_100_nm_grains_cm-1": {"50%": 56, "90%": 91}, "percent_of_heat_by_the_lowest_three_branches_in_100_nm_grains": 60, "lattice_thermal_diffusivity_mm2_per_s": 2.3, "isochoric_heat_capacity_MJ_per_m3_K": 1.48, "heat_carriers": {"median_free_path_nm": 29, "median_speed_km_per_s": 2.0, "median_lifetime_ps": 14, "percent_of_heat_capacity_that_carries_half_the_heat": 1.9}, "frequency_below_which_heat_is_carried_cm-1": {"50%": 50, "90%": 85}, "percent_of_heat_by_frequency_cm-1": {"0 to 20": 9, "20 to 30": 15, "30 to 40": 11, "40 to 50": 16, "50 to 60": 16, "60 to 70": 14, "70 to 80": 7, "80 to 90": 4, "90 to 100": 3, "over 100": 5}, "percent_of_heat_by_branch": {"1": 20, "2": 18, "3": 29, "4": 7, "5": 10, "6": 3, "7 to 18": 13}, "modes_that_carry_the_most_heat": [{"branch": 3, "at": "q = (1/15, 0, 0)", "equivalent_wavevectors": 6, "frequency_cm-1": 23, "speed_km_per_s": 4.2, "lifetime_ps": 53, "percent_of_heat": 4.1}, {"branch": 3, "at": "q = (1/15, 0, 1/9)", "equivalent_wavevectors": 12, "frequency_cm-1": 27, "speed_km_per_s": 3.9, "lifetime_ps": 26, "percent_of_heat": 2.9}, {"branch": 3, "at": "q = (0, 0, 1/9)", "equivalent_wavevectors": 2, "frequency_cm-1": 14, "speed_km_per_s": 3.2, "lifetime_ps": 200, "percent_of_heat": 2.4}, {"branch": 1, "at": "q = (1/15, 0, 1/9)", "equivalent_wavevectors": 12, "frequency_cm-1": 15, "speed_km_per_s": 2.0, "lifetime_ps": 71, "percent_of_heat": 2.1}, {"branch": 3, "at": "q = (1/15, 1/15, 1/9)", "equivalent_wavevectors": 12, "frequency_cm-1": 42, "speed_km_per_s": 3.8, "lifetime_ps": 22, "percent_of_heat": 1.9}, {"branch": 3, "at": "q = (2/15, 0, 1/9)", "equivalent_wavevectors": 12, "frequency_cm-1": 48, "speed_km_per_s": 3.8, "lifetime_ps": 20, "percent_of_heat": 1.6}, {"branch": 4, "at": "q = (2/15, 1/15, 1/9)", "equivalent_wavevectors": 24, "frequency_cm-1": 60, "speed_km_per_s": 3.3, "lifetime_ps": 14, "percent_of_heat": 1.6}, {"branch": 2, "at": "q = (1/15, 0, 1/9)", "equivalent_wavevectors": 12, "frequency_cm-1": 16, "speed_km_per_s": 2.2, "lifetime_ps": 43, "percent_of_heat": 1.6}], "heat_capacity_weighted_anharmonic_linewidth_percent_of_frequency": 2.0, "cubic_forces_at_classical_thermal_displacements_percent_of_harmonic": 21, "four_phonon_percent_of_heat_carrying_phonons_scattering": 11, "tunnelling_percent_of_conductivity": 3}, "structure": {"cell": {"a": 4.607, "c": 8.91}, "sites": [["Ba", "2a", 0, 0, 0], ["Ag", "2c", "1/3", "2/3", 0.25], ["As", "2d", "1/3", "2/3", 0.75]], "relaxed_in": "r²SCAN+rVV10", "starting_structure": "a measured one from the Crystallography Open Database"}, "ground_state": {"method": "r²SCAN+rVV10", "program": "dft", "energy_above_hull_meV_per_atom": 0, "magnetic_order": "none"}, "notes_on_the_results": {"notes": ["The conductivity would be 14% higher without four-phonon scattering, and 1% lower in the relaxation-time approximation.", "Our own correction for the longest sound waves, which phono3py's mesh samples poorly, gives 7% of the conductivity.", "Tunnelling isn't calculated again for the mean values without four-phonon scattering, with one isotope of each element and in grains, but is held at 0.09 W/(m K).", "By the fitted force constants, the lowest optical mode at Γ is 67 cm⁻¹, moving the atoms mostly perpendicular to c, with 69% of its kinetic energy on Ag and 31% on As; and the lowest mode of the waves that double the cell, at A, is 38 cm⁻¹, moving the atoms mostly perpendicular to c, with 43% of its kinetic energy on Ba, 36% on Ag and 21% on As. Under 40 cm⁻¹ the fit can be off by tens of cm⁻¹, and can hide a weak instability.", "A separate calculation of its harmonic spectrum, by frozen waves, found no imaginary mode at its own wavevectors.", "The remaining notes are on the crystal's structure and ground state.", "In r²SCAN+rVV10, a gap as narrow as this crystal's is often half the real one, or less."]}, "run_times": {"this_property": ["Drawing of randomly displaced supercells: 1 s on 4 vCPUs (AMD EPYC).", "r²SCAN+rVV10 single point, 96 runs: from 11 s (18 atoms, 36 k-points) to 69 s (30 atoms, 36 k-points) on 16 vCPUs, summing to 38 min.", "r²SCAN DFPT permittivity and Born charges with their ground state (6 atoms, 320 k-points, further k-points of its own for the field's response): 48 s on 16 vCPUs (AMD EPYC).", "phono3py and FourPhonon, phonon Boltzmann transport with three-phonon scattering and randomly sampled four-phonon processes, after a fit of force constants to given forces (6 atoms, 2,025 three-phonon q-points): 2.5 min on 16 vCPUs (AMD EPYC).", "Together these used 11 vCPU-hours."]}}